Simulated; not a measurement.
{"formula": "VIrPd2", "space_group": "Ama2", "property": "orbital make-up of the electronic states", "method": {"name": "r²SCAN, with Löwdin's projections of the states", "program": "our DFT code", "known_error": "In our tests on 61 crystals, our DFT code and VASP agreed within 0.05 eV on a centre and 1 point on a share nine times in ten, but another choice of orbitals often changes a share by 10 to 60% of itself, and typically moves a centre by 0.1 eV, or by 0.3 for an early metal's d and 0.7 for a metal's p."}, "notes": ["Our DFT code projects the states on free atoms' orbitals, made orthogonal by Löwdin's method, and our own script averages over energy, so counts and shares are approximate.", "A shell's centre is the mean energy of the middle 80% of its filled states, over all its element's atoms, and its marks are the means around their 10% and 90% points. Its count includes its share of the bonds, so a formally empty shell has one too.", "Energies are from the Fermi level, and states are counted down to −12 eV, or −17 for V 3d. A shell may have gaps between its marks, so its centre is a mean and needn't be a level. Weight in a distant band can pull a mark far out, and the centre too.", "Densities of states are of both spins, and are converged to about 5%, except beside narrow peaks and in dips. Those at the Fermi level are averaged over about 0.1 eV, so beside a steep edge they take in its tail.", "The rest of the states lies in shells that aren't named, such as most elements' outer s, or in no orbital, as between the atoms. Most metals' empty p shells aren't projected on, so their neighbours' counts and shares take in part of that weight.", "These states are calculated without spin–orbit coupling, which would split Ir 5d.", "The remaining notes are on the crystal's structure and ground state.", "r²SCAN can give a metal moments that are too large, or that the real one lacks, and can choose the wrong order."], "caution": "The crystal's structure or ground state is in some doubt; see the notes after the results.", "values": {"filled_shells": {"V 3d": {"electrons_per_atom": 3.7, "centre_eV": -2.3, "lower_mark_eV": -5.3, "upper_mark_eV": -0.4}, "Ir 5d": {"electrons_per_atom": 7.9, "centre_eV": -3.4, "lower_mark_eV": -5.8, "upper_mark_eV": -0.9}, "Pd 4d": {"electrons_per_atom": 9.2, "centre_eV": -3.59, "lower_mark_eV": -5.6, "upper_mark_eV": -1.3}}, "states_at_the_fermi_level_per_eV_per_atom": 0.89, "mean_states_per_eV_per_atom_in_ranges_from_the_fermi_level": {"−1.5 to 0 eV": 0.9, "−0.3 to 0 eV": 0.86, "0 to 0.3 eV": 0.75, "0 to 1.5 eV": 1.12}, "shares_at_the_fermi_level_percent": {"V 3d": 35, "Pd 4d": 33, "Ir 5d": 25, "the rest": 7}, "states_at_the_fermi_level_per_eV_per_atom_of_its_element": {"V 3d": 1.25, "Ir 5d": 0.89, "Pd 4d": 0.58}}, "structure": {"cell": {"a": 4.377, "b": 9.403, "c": 5.509}, "sites": [["V", "4b", 0.25, 0.1608, 0], ["Ir", "4b", 0.25, 0.4184, 0.2565], ["Pd", "4b", 0.25, 0.1677, 0.5063], ["Pd", "4b", 0.25, 0.4129, 0.7515]], "relaxed_in": "r²SCAN", "starting_structure": "a calculated one from the Open Quantum Materials Database"}, "ground_state": {"method": "r²SCAN", "program": "our DFT code", "energy_above_hull_meV_per_atom": 86, "magnetic_order": "antiferromagnetic", "kind_of_order_is_decided_in_this_method": false}, "notes_on_the_results": {"notes": ["Within 1.5 eV of the Fermi level the density of states, per eV and atom and averaged over about 0.1 eV, is highest (1.36) at +0.90 eV. Within 1.5 eV of the Fermi level it is lowest (0.71) at +0.20 eV.", "The remaining notes are on the crystal's structure and ground state.", "The magnetic order is undecided, since the lowest states are too close to rank with confidence."]}, "run_times": {"this_property": ["Our DFT code, r²SCAN single point with density of states (16 atoms, 256 k-points, 1,568-point k-mesh for the density of states, spin-polarised): 9.2 min on 16 vCPUs (Intel Xeon)."]}}